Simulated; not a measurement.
{"formula": "MgNiPt2O6", "space_group": "Cmmm", "property": "Bader charges", "method": {"name": "r²SCAN+U (U = 2.4 eV on Ni), with Bader's analysis of the density", "program": "our DFT code", "known_error": "In our tests on over 100 crystals, our DFT code's and VASP's mean charges of an element differed by 0.01 e in the median, and by about 0.3 e at most, in perchlorates, where our DFT code's match a calculation with all the electrons."}, "notes": ["Sites are numbered by element in the order of the structure's list, and are given only where an element's atoms differ by 0.05 e or more.", "A Bader charge is not an oxidation state: in a salt it's usually smaller, and in an alloy it also counts how the atoms share the space.", "Our own script averages the atoms' charges, and gives any maximum of the density on a bond between two like atoms of a non-metal or metalloid to those atoms.", "The values leave out spin–orbit coupling.", "The remaining notes are on the crystal's structure and ground state.", "In a compound of low-spin Fe, Co or Ni without moments, the gap in r²SCAN+U can be too wide as well as too narrow."], "structure": {"cell": {"a": 6.905, "b": 9.739, "c": 3.148}, "sites": [["Mg", "2a", 0, 0, 0], ["Ni", "2b", 0.5, 0, 0], ["Pt", "4f", 0.25, 0.25, 0.5], ["O", "4j", 0, 0.1436, 0.5], ["O", "8p", 0.1988, 0.3744, 0]], "relaxed_in": "r²SCAN+U (U = 2.4 eV on Ni)", "starting_structure": "a calculated one, made by putting other elements into a structure from the Materials Project or the Crystallography Open Database and relaxing it with the learned potential PET-OMat"}, "values": {"mean_charges_e": {"Mg": 1.77, "Ni": 1.08, "Pt": 1.62, "O": -1.02}, "charges_of_unlike_sites_e": {"O1": -1.12, "O2": -0.97}, "mean_basin_volumes_Å3": {"Mg": 4.9, "Ni": 10.9, "Pt": 12.8, "O": 10.7}}, "ground_state": {"method": "r²SCAN+U", "program": "our DFT code", "energy_above_hull_meV_per_atom": 16, "magnetic_order": "none"}, "run_times": {"this_property": ["Our DFT code, r²SCAN+U single point with Bader charges (10 atoms, 384 k-points): 27 s on 4 vCPUs (AMD EPYC)."]}}